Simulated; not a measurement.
{"formula": "Rb3TiBr6", "space_group": "P2_1/c", "property": "orbital make-up of the electronic states", "method": {"name": "r²SCAN+U+rVV10 (U = 1.4 eV on Ti), with Löwdin's projections of the states", "program": "our DFT code", "known_error": "In our tests on eleven compounds of Cr to Ni, VASP's U, which acts on other orbitals than our DFT code's, gave the d states 1 to 9 points more of the valence edge, in one made the lowest empty state another band's, and moved the d states' centre up by up to 0.4 eV and the anion's p down by up to 0.6 in the five where those were compared, while another choice of orbitals often changes a share by 10 to 60% of itself."}, "notes": ["Our DFT code projects the states on free atoms' orbitals, made orthogonal by Löwdin's method, and our own script averages over energy, so counts and shares are approximate.", "A shell's centre is the mean energy of the middle 80% of its filled states, over all its element's atoms, and its marks are the means around their 10% and 90% points. Its count includes its share of the bonds, so a formally empty shell has one too.", "Energies are from the valence-band top, and states are counted down to −17 eV. A shell may have gaps between its marks, so its centre is a mean and needn't be a level. Weight in a distant band can pull a mark far out, and the centre too.", "The U lowers the filled states of the shell that it acts on and raises the empty ones, so these figures depend on its size.", "The shares of the highest filled and the lowest empty state are means over any states that are degenerate with them. Those within 0.3 eV can differ, since a flatter band nearby can outweigh that state.", "The rest of the states lies in shells that aren't named, such as most elements' outer s, or in no orbital, as between the atoms. Most metals' empty p shells aren't projected on, so their neighbours' counts and shares take in part of that weight.", "These states are calculated without spin–orbit coupling, which would split Br 4p and Rb 4p.", "The remaining notes are on the crystal's structure and ground state.", "In our tests on five chlorides and bromides, the gap in r²SCAN with a U was up to 1.5 eV too narrow.", "r²SCAN+U+rVV10 can choose the wrong magnetic order, or give one to a crystal that really has none.", "A U can give moments to a compound with one d electron that really has none, as it does the metal SrVO₃, and VO₂, whose ions really pair."], "caution": "The crystal's structure or ground state is in some doubt; see the notes after the results.", "structure": {"cell": {"a": 7.567, "b": 8.364, "c": 13.5, "beta": 123.89}, "sites": [["Rb", "2a", 0, 0, 0], ["Rb", "4e", 0.2937, 0.0875, 0.7573], ["Ti", "2d", 0.5, 0, 0.5], ["Br", "4e", 0.175, 0.0297, 0.2821], ["Br", "4e", 0.2593, 0.6575, 0.0476], ["Br", "4e", 0.4037, 0.227, 0.0564]], "relaxed_in": "r²SCAN+U+rVV10 (U = 1.4 eV on Ti)", "starting_structure": "a calculated one from the Alexandria database"}, "values": {"filled_shells": {"Rb 4p": {"electrons_per_atom": 6.0, "centre_eV": -10.09, "lower_mark_eV": -10.2, "upper_mark_eV": -10.0}, "Ti 3d": {"electrons_per_atom": 2.4, "centre_eV": -2.04, "lower_mark_eV": null, "upper_mark_eV": 0.0}, "Br 4p": {"electrons_per_atom": 5.6, "centre_eV": -2.11, "lower_mark_eV": -3.2, "upper_mark_eV": -1.2}}, "shares_within_0.3_eV_of_the_valence_band_top_percent": {"Ti 3d": 73, "Br 4p": 25, "the rest": 2}, "shares_within_0.3_eV_of_the_conduction_band_bottom_percent": {"Ti 3d": 87, "Br 4p": 10, "the rest": 3}, "shares_of_the_highest_filled_state_percent": {"Ti 3d": 71, "Br 4p": 27, "the rest": 2}, "shares_of_the_lowest_empty_state_percent": {"Ti 3d": 86, "Br 4p": 11, "the rest": 3}, "other_spins_edge_below_the_valence_band_top_eV": 1.07, "other_spins_edge_above_the_conduction_band_bottom_eV": 0.68, "top_and_bottom_have_opposite_spins": false}, "ground_state": {"method": "r²SCAN+U+rVV10", "program": "our DFT code", "energy_above_hull_meV_per_atom": 18, "magnetic_order": "ferromagnetic", "kind_of_order_is_decided_in_this_method": false}, "notes_on_the_results": {"notes": ["Part of Ti 3d lies far down, among the s bands, which pull its lower mark down to −5.0 eV, so that isn't given as a value.", "The highest energy at which Rb 4p holds most of the states is −9.97 eV, and the next band begins 5.90 eV above that.", "The remaining notes are on the crystal's structure and ground state.", "The magnetic order is undecided, since the lowest states are too close to rank with confidence. The spins lie 7.6 Å or more apart and hardly couple, so they would be paramagnetic at all but the lowest temperatures.", "The electrons with a U may settle in several states, and this is the lowest that a search found in this cell."]}, "run_times": {"this_property": ["Our DFT code, r²SCAN+U+rVV10 single point with density of states (20 atoms, 36 k-points, 280-point k-mesh for the density of states, spin-polarised): 1.9 min on 16 vCPUs (AMD EPYC)."]}}